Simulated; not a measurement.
{"molecule": "SnHBr3", "what": "The cross section and rate for the ionisation of tribromohydridotin by electrons, with its polarisability, in the gas", "formula": "HBr3Sn", "about": "Each species is calculated as one molecule in vacuum, in its lowest form found. Molecules are chosen to fill series, and some have never been made.", "series": ["The ions of MHBr3, in the gas", "The ions of SnBr3X, in the gas", "The ions of SnHX3, in the gas", "The ions of SnH₄₋ₙBrₙ, in the gas", "The ions of SnHBrₙ, in the gas"], "method": {"structure": "The lowest form found of the neutral, a singlet, from starts that the learned potential OrbMol-v2 proposed. It was relaxed in ωB97X-D3(BJ), in PySCF.", "cross_section": "The binary-encounter-Bethe (BEB) model of Kim and Rudd (Phys. Rev. A 50, 3954), a formula with no fitted constant, on the binding and kinetic energies of Hartree–Fock orbitals from PySCF 2.15.1. Those are in def2-TZVP. The level with the largest share (57%) of the orbital that ωB97X-D3(BJ)'s ion lacks is moved to ωB97M-V's vertical ionisation energy, as is any that lies above that, and the others keep Hartree–Fock's energies, which are often too deep. The rates depend strongly on those levels, so they're rougher than the peak. It's the total over all the ions that a collision gives, but leaves out excitation followed by autoionisation. Orbitals of like energies are listed together. Atoms beyond Ne have that basis uncontracted, and SBKJC core potentials, after Huo and Kim (Chem. Phys. Lett. 319, 576). Ionisation from those cores is left out.", "on_G₀W₀'s_levels": "The same sum, on ωB97X-D3(BJ)'s orbitals in that basis, with their binding energies from PySCF's G₀W₀ (density-fitted, by analytic continuation), and with no level moved. Each estimates a band of the photoelectron spectrum, without spin–orbit coupling, though beyond about 20 eV a real band often breaks up into satellites. Levels that DFT puts deeper than 40 eV only keep DFT's energies, and are marked so. A level's make-up is Löwdin's, in the free atoms' orbitals.", "dipole_and_polarisability": "ωB97M-V without its VV10 term, in PySCF, with all electrons in x2c-TZVPPall and diffuse functions. The polarisability is the electronic part alone, from the dipole in small static fields."}, "checks_against_measurements": ["On 13 measured peak cross sections of main-group molecules (etchants, CO2 and halides of Si, Ga, Ge and Sn), BEB on Hartree–Fock's levels is off by a mean of 1.54 Å² (20.6%), and it misses the limits that were set beforehand (20% in values, 50% in their differences, and 85% of those with the right sign). Its mean signed error is -9.8%, and its largest is 3.71 Å². Its differences between related molecules are 38% off, and 10 of the 11 that are clearly not zero have the right sign. On those 13, BEB on G₀W₀'s levels is off by 22.7%, and misses the limits too. On 7 more (alcohols, oxides of nitrogen and C2H2), which are too few to judge, the two are off by 12.5% and 20.6%, or 16.1% and 19.5% with a rough value for SiMe4.", "The rates, and the cross sections away from the peak, aren't checked.", "On 240 measured photoelectron bands up to 20 eV, of 50 small closed-shell molecules with no metal (matched in order), G₀W₀ is off by a mean of 0.24 eV (1.6%) and at most 1.0 eV, which passes the limit of 3% that was set beforehand. On 58 measured first bands of closed shells, many with heavy atoms, G₀W₀ is off by a mean of 0.15 eV (1.3%) and at most 0.5 eV, which passes the limit of 3% that was set beforehand. Radicals' aren't checked.", "On 16 measured polarisabilities (of hydrides, halides, three metallocenes and OsO4), ωB97M-V is off by a mean of 0.31 Å³ (3.6%), which passes the limit of 6% that was set beforehand, as do its trends. It had no case like this one, so this counts as unchecked."], "vertical_ionisation_energy_eV": {"ωB97M-V": 10.84, "PBE0-D3(BJ)": 10.36, "r²SCAN-D4": 10.12, "B2GP-PLYP-D3(BJ)": 10.83, "CCSD(T)": 10.85}, "Hartree–Fock_orbitals_[binding_eV,kinetic_eV,electrons]": [[11.5, 18.8, 2, "moved to the ionisation energy"], [11.7, 18.2, 6], [12.1, 17.3, 4], [13.6, 16.1, 4], [14.2, 13.6, 2], [18.5, 11.4, 2], [28.2, 13.3, 4], [28.8, 11.8, 2]], "BEB_cross_section_Å²": {"12 eV": 0.273, "15 eV": 2.75, "20 eV": 6.9, "30 eV": 11.8, "50 eV": 15.0, "70 eV": 15.2, "100 eV": 14.1, "200 eV": 10.5, "500 eV": 5.83, "1000 eV": 3.45}, "its_peak": {"eV": 62, "Å²": 15.2}, "BEB_rate_coefficient_for_Maxwellian_electrons_m³_per_s": {"kT = 2 eV": {"value": 3.5e-16, "with_the_methods'_highest_and_lowest_ionisation_energies": [3.5e-16, 4.1e-16]}, "kT = 3 eV": {"value": 3.4e-15, "with_the_methods'_highest_and_lowest_ionisation_energies": [3.4e-15, 3.7e-15]}, "kT = 5 eV": {"value": 2.3e-14, "with_the_methods'_highest_and_lowest_ionisation_energies": [2.3e-14, 2.4e-14]}, "kT = 10 eV": {"value": 1.2e-13, "with_the_methods'_highest_and_lowest_ionisation_energies": [1.2e-13, 1.2e-13]}}, "on_G₀W₀'s_levels": {"G₀W₀_levels_[binding_eV,kinetic_eV,electrons,make-up]": [[11.0, 18.8, 6, "99% Br 4p"], [11.2, 17.9, 2, "84% Br 4p"], [11.5, 17.5, 4, "99% Br 4p"], [13.0, 16.1, 4, "79% Br 4p"], [13.4, 13.6, 2, "41% Br 4p, 29% Sn 5p"], [17.3, 11.6, 2, "40% Sn 5s, 29% Br 4p"], [24.3, 13.5, 4, "89% Br 4s"], [24.9, 11.8, 2, "82% Br 4s"]], "BEB_cross_section_Å²": {"12 eV": 0.642, "15 eV": 3.58, "20 eV": 8.06, "30 eV": 13.3, "50 eV": 16.6, "70 eV": 16.6, "100 eV": 15.4, "200 eV": 11.3, "500 eV": 6.25, "1000 eV": 3.69}, "its_peak": {"eV": 59, "Å²": 16.8}, "BEB_rate_coefficient_for_Maxwellian_electrons_m³_per_s": {"kT = 2 eV": 4.8e-16, "kT = 3 eV": 4.2e-15, "kT = 5 eV": 2.8e-14, "kT = 10 eV": 1.4e-13}, "agreement": "Its first level, at 10.94 eV, is within 1% of ωB97M-V's vertical ionisation energy without its spin–orbit shift. Its peak is 10% above that on Hartree–Fock's levels, and its rate at kT = 3 eV is 26% above theirs."}, "in_ωB97M-V": {"dipole_moment_D": 1.56, "mean_polarisability_Å³": 15.5}, "atoms_in_ωB97X-D3(BJ)_Å": "Sn 0.000 0.000 0.000; H -1.619 -0.466 0.079; Br 0.753 0.912 2.125; Br 0.340 1.703 -1.703; Br 1.431 -1.890 -0.542", "run_times": ["ωB97X-D3(BJ) relaxations of a neutral species, with its vibrations, and its single points in four functionals and with spin–orbit coupling, and its ions at that structure, its Hartree–Fock orbitals and its dipole in small fields, in PySCF (5 atoms): 553 s on 8 vCPUs (AMD EPYC).", "ωB97X-D3(BJ) single points of a neutral and its cation, with the neutral's Hartree–Fock orbitals and G0W0 levels, in PySCF (5 atoms): 112 s on 4 vCPUs (Intel Xeon)."]}